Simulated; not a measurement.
{"formula": "PuSeBr", "space_group": "Pmmn", "property": "effective masses", "method": {"name": "r²SCAN+rVV10 without spin–orbit coupling or phonons, as the bare bands' conductivity masses, averaged over each edge's carriers at 300 K", "program": "The DFT code and BoltzTraP2 26.3.1"}, "notes": ["The layers lie in the ab plane.", "A carrier's mass is the harmonic mean over directions.", "The distance to the next band is the least at one k-point, among the states within 0.1 eV of the edge.", "The moments are held in their order, which a real crystal may have lost at 300 K. Another order, even of nearly the same energy, can halve or double a heavy mass.", "Values are capped at 50 mₑ. A heavier mass is only rough, and the interpolation's noise can make it far too light.", "In reality an actinide's 5f bands are much changed by spin–orbit coupling and by correlation, which are left out, so the figures for any edge that is made of them are only a rough guide.", "The remaining notes are on the crystal's structure and ground state.", "A partly filled 5f shell has several states in r²SCAN, and a calculation can end in one that is up to 0.1 eV per atom above the lowest, with another gap and another ranking of the magnetic orders.", "r²SCAN puts the filled 5f levels of plutonium too high and the empty ones too low, so the real gap may be much wider than r²SCAN's.", "r²SCAN+rVV10 can choose the wrong magnetic order, or give one to a crystal that really has none."], "caution": "Some of these results are doubtful; see the notes after them.", "values": {"electron_mass_mₑ": 6.9, "electron_masses_by_direction_mₑ": {"along b": 3.1, "along a": 8.8, "along c": "over 50"}, "electron_mass_within_layers_mₑ": 4.6, "electron_density_of_states_mass_mₑ": 11, "effective_density_of_conduction_states_at_300_K_per_cm3": 8.8e+20, "distance_to_the_next_conduction_band_of_its_spin_eV": 0.0, "hole_mass_mₑ": 28, "hole_masses_by_direction_mₑ": {"along b": 14, "along a": 28, "along c": "over 50"}, "hole_mass_within_layers_mₑ": 19, "hole_density_of_states_mass_mₑ": 17, "effective_density_of_valence_states_at_300_K_per_cm3": 1.8e+21, "distance_to_the_next_valence_band_of_its_spin_eV": 0.0}, "structure": {"origin_choice": 2, "cell": {"a": 4.315, "b": 5.72, "c": 7.829}, "sites": [["Pu", "2a", 0.25, 0.25, 0.1614], ["Se", "2b", 0.25, 0.75, 0.0905], ["Br", "2b", 0.25, 0.75, 0.5931]], "relaxed_in": "r²SCAN+rVV10", "starting_structure": "a calculated one from the Alexandria database"}, "ground_state": {"method": "r²SCAN+rVV10", "program": "dft", "energy_above_hull_meV_per_atom": 50, "magnetic_order": "antiferromagnetic"}, "notes_on_the_results": {"notes": ["Electrons: 3.12 mₑ along b, 8.84 along a and 4400 along c, with a harmonic mean of 6.92. Within the layers the mass runs from 3.12 mₑ along b to 8.84 along a, with a harmonic mean of 4.61. Their density-of-states mass, with all bands and valleys, is 10.7 mₑ. Two bands of one spin meet at the edge, to within 5 meV.", "Holes: 14.3 mₑ along b, 27.6 along a and 580 along c, with a harmonic mean of 27.9. Within the layers the mass runs from 14.3 mₑ along b to 27.6 along a, with a harmonic mean of 18.9. Their density-of-states mass, with all bands and valleys, is 17.4 mₑ. At the edge's own wavevector, the next band of its spin lies 0.01 eV lower. Among the states within 0.1 eV of the edge, that vertical distance falls to zero.", "The gap of these bands, 0.73 eV, is well under HSE06's, 2.31, so their edges may be other states than the real ones, or have other shapes.", "The magnetic cell is twice as large as the crystal's primitive cell. That folds the bands, so the next band can be the same one, brought from another wavevector.", "The remaining notes are on the crystal's structure and ground state.", "The ground state's moments on plutonium are the spins alone, without the orbital moments that spin–orbit coupling brings. The real moments on plutonium, and their order, may be quite different, or they may vanish."], "on_the_method": {"known_error": "We have no test on magnets or on bands as narrow as its electrons' and holes', whose masses depend strongly on the functional, and whose real carriers often hop as small polarons."}}, "run_times": {"this_property": ["r²SCAN+rVV10 single point with band energies, 5 runs (12 atoms, 112 k-points, spin-polarised): from 65 s (bands at 36 k-points) to 2.6 min (bands at 320 k-points) on 16 vCPUs (Intel Xeon), summing to 8.6 min.", "BoltzTraP2, band interpolation and Boltzmann transport (12 atoms, 24 bands, 263 irreducible k-points): 6 s on 4 vCPUs (Intel Xeon).", "Together these used 2.3 vCPU-hours."]}}